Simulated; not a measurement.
{"formula": "Sr2SnO4", "space_group": "I4/mmm", "property": "point defect", "of": {"defect": "F on O's site", "site": ["O", "4e", 0, 0, 0.1633]}, "method": {"name": "HSE06 supercell at one k-point, with the atoms held where r²SCAN left them after a search in PBEsol, and corrected for its size", "program": "VASP 6.6.1, with our DFT code for the band gap and the permittivities, and pydefect 0.10.1 for the correction", "known_error": "Twenty donors' levels were 0.13 eV from measured ones on average, but the eight deeper than 0.1 eV were 0.3 off and the worst 1.2."}, "notes": ["VASP then ran HSE06 on four of the defect's structures and on the perfect cell, with the atoms held. Those are the states that were stable in r²SCAN or might become so, and the hybrid hasn't tested any other charge. The valence-band top is the perfect cell's highest level, moved by r²SCAN's step from its k-point to the true top, and the gap of 4.5 eV is HSE06's by our DFT code. These values leave out spin–orbit coupling, which hardly changes the ground state's gap.", "The remaining notes are on the crystal's structure and ground state.", "The gap in r²SCAN is typically 20 to 30% too narrow, by our tests."], "caution": "Some of these results are doubtful; see the notes after them.", "values": {"host_band_gap_eV": 4.51, "stable_charges": [1, -1], "transition_levels": [{"charges": "+1/-1", "above_valence_band_eV": 3.91, "below_conduction_band_eV": 0.6}]}, "structure": {"cell": {"a": 4.057, "c": 12.622}, "sites": [["Sr", "4e", 0, 0, 0.3537], ["Sn", "2a", 0, 0, 0], ["O", "4c", 0, 0.5, 0], ["O", "4e", 0, 0, 0.1633]], "relaxed_in": "r²SCAN", "starting_structure": "a calculated one from the Materials Project"}, "ground_state": {"method": "r²SCAN", "program": "our DFT code", "energy_above_hull_meV_per_atom": 6, "magnetic_order": "none"}, "notes_on_the_results": {"notes": ["Charges from +1 to −1 were calculated, in a supercell of 63 atoms whose images lie 10.7 Å apart. There, at one mean-value k-point, away from Γ, VASP relaxed ten defect structures with PBEsol, and then, with r²SCAN, the best at each charge that the defect held. A relaxation stops, often at its first step in the second functional, once it is predicted to gain under 4 meV more in the first or 8 meV in the second, and that gain is counted. One that runs out of steps may have up to 50 meV left. The size correction (after Kumagai and Oba) uses a static permittivity of 12 to 28 by axis. Of two sites it is on the one that is lowest at a charge of +1, by 0.88 eV in PBEsol. Its other charges were started only there, and on another site its levels may differ.", "As the Fermi level rises through the gap, the defect's charge goes from +1 to −1. (+1/−1) lies 3.91 eV above the valence-band top and 0.60 eV below the conduction-band bottom. It takes more than one electron at once (negative U), and there the charge 0 lies 0.59 eV higher by a hydrogen-like estimate.", "Counting from the valence-band top, the study from r²SCAN's energies, in the same gap, has (+1/−1) at 3.88 eV.", "At a charge of +1, it has 1 Sn at 2.24 Å, 3 Sr at 2.39 to 2.73 Å and 1 O at 2.73 Å, where O had 1 Sn at 2.06 Å, 5 Sr at 2.40 to 2.88 Å and 1 O at 2.89 Å (of which 2 Sr are now 3.31 Å away), and lies 0.4 Å off the site. At a charge of −1, it has 4 Sr at 2.39 to 2.51 Å and 4 O at 2.76 to 2.89 Å, where O had 1 Sn at 2.06 Å, 5 Sr at 2.40 to 2.88 Å and 1 O at 2.89 Å (of which 2 Sr are now 4.73 Å away and 1 Sn is now 3.19 Å away), and lies 2.1 Å off the site.", "At a charge of −1 it has moved so far that it is really an interstitial beside a vacancy. Only the nearest neighbours are listed, so longer bonds may be left out.", "HSE06 often makes so wide a gap too narrow, by a few tenths of an eV or, in the widest, by over 2 eV, so levels may lie further from one edge or both than is given, and one just inside the true gap may be missed.", "The remaining notes are on the crystal's structure and ground state.", "The crystal lies 6 meV per atom above another structure of this formula, one from the Materials Project in space group P4_2/ncm."]}, "run_times": {"this_property": ["Our DFT code, r²SCAN single point (7 atoms, 100 k-points): 3 s on 4 vCPUs (AMD EPYC).", "Our DFT code, HSE06 single point with band energies (7 atoms, 75 k-points, bands at 2 k-points): 16 s on 16 vCPUs (AMD EPYC).", "Our DFT code, r²SCAN single point with band energies (7 atoms, 243 k-points, bands at 4 k-points): 4 s on 4 vCPUs (AMD EPYC).", "Our DFT code, r²SCAN DFPT Γ-point phonons, permittivity and Born charges with their ground state (7 atoms, 100 k-points, further k-points of its own for the field's response): 16 s on 4 vCPUs (AMD EPYC).", "pydefect, finite-size charge corrections, 14 runs: 2 to 4 s each on 4 vCPUs (AMD EPYC), summing to 35 s.", "Its runs, timed or not, include those on the perfect crystal, and the semilocal search for the defect's structures."]}}